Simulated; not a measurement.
{"guest": "Nb", "face": "RuAl(100)", "about": "Nb in place of Al, from the face inwards. That bears on whether it gathers at the face of a growing film of RuAl, or is buried in it. The face was cut from the crystal with a = 2.99 Å, with Al outermost.", "method": "Plane-wave PAW DFT in VASP 6.6.1, with its usual datasets at 450 eV. rev-vdW-DF2 made the structures, from the proposals of the learned potential PET-MAD. RPBE, BEEF-vdW and r²SCAN+rVV10 are single points on those, with all lengths scaled to each one's own lattice. The face is an ideal one, in a small cell with no other defect, and energies are electronic unless they say otherwise. The slab is Al40Ru32, 11.8 Å thick with its lowest 24 atoms held, in a cell of 0.72 nm² by 25.5 Å. Its k-mesh is 3×3 for structures and 4×4 shifted for energies, which are extrapolated from a Gaussian smearing of 0.2 eV, and have a dipole correction. The slab's runs have no spin, and each state was tested for a magnet from one start in rev-vdW-DF2. Against rev-vdW-DF2's, lengths are +1.0% in RPBE, +0.6% in BEEF-vdW, -0.4% in r²SCAN+rVV10. The guest is counted from solid Nb, and the atom that it replaces from solid Al, which needn't be in equilibrium with this compound.", "search": "One Al atom was replaced in each of 3 of its planes. At each site, PET-MAD relaxed 32 starts up to 1.5 Å off the site, and DFT the lowest one or two that stayed within 2.4 Å of it and left the other atoms on theirs. Any structure in which whole planes of the film had slid was set aside, even if lower, since these values are for the unfaulted film. The guest may be lower between the atoms, on top of the face, or where a neighbour has filled the site, none of which is sought here, and nor is any barrier.", "known_errors": ["Our check against measurements, mostly quoted ones, had only lone atoms in pure metals, with no halogen and only two on a lattice site. It added the interstitials' zero-point energies. For the deepest H's energy against the enthalpy of solution in the bulk, in 14 cases (H), rev-vdW-DF2 was off by a mean 0.11 eV (24% of their mean size), and by 21% in the changes between them, which met our mark. The first figure is 42% in RPBE, 52% in BEEF-vdW and 23% in r²SCAN+rVV10. For the face's state against the deepest, beside the enthalpy of segregation, in 15 cases (C, S, Si and H), rev-vdW-DF2 was off by a mean 0.29 eV (23% of their mean size), and by 56% in the changes between them, which missed our mark. The first figure is 25% in RPBE, 25% in BEEF-vdW and 30% in r²SCAN+rVV10. Those on a lattice site were off by 0.70 eV (50%) and 0.75 eV (79%), against measurements that we had marked beforehand as weak.", "In random samples, the differences between a case's states and tops moved by a mean 0.01 eV (1% of their mean size) and at most 0.10 eV, in 174 cases, with two more k-points each way in rev-vdW-DF2. Lone atoms' formation energies then moved by a mean 0.01 eV (1% of their mean size) and at most 0.14 eV, in 171 cases. The Bader charges' grid wasn't tested.", "Our DFT code, a second code with its own datasets, differed on the energies between states and tops by a mean 0.02 eV (1% of their mean size) and at most 0.14 eV, in 122 cases, and in r²SCAN+rVV10 by a mean 0.02 eV (1% of their mean size) and at most 0.15 eV, in 122 cases. It didn't repeat the formation energies.", "On lattice sites, a larger slab moved those differences in rev-vdW-DF2 by a mean 0.11 eV (13% of their mean size) and at most 0.53 eV, in 18 cases, and the formation energies by a mean 0.09 eV (5% of their mean size) and at most 0.59 eV, in 20 cases.", "Between the atoms, a larger slab moved those differences in rev-vdW-DF2 by a mean 0.08 eV (4% of their mean size) and at most 0.37 eV, in 9 cases, and the formation energies by a mean 0.05 eV (4% of their mean size) and at most 0.20 eV, in 9 cases.", "With three times the starts, on the same potential, 1 of 119 states and 1 of 15 tops were new or over 0.05 eV lower."], "sites": [{"site_under_the_outermost_atoms_Å": 0.0, "the_guest_lies": "in the site", "formation_energy_eV": {"rev-vdW-DF2": 1.02, "RPBE": 0.86, "BEEF-vdW": 0.99, "r²SCAN+rVV10": 1.03, "range": "0.17 eV, 17% of their mean size", "signs": "agree"}, "energy_over_that_at_5.8_Å_eV": {"rev-vdW-DF2": 1.2, "RPBE": 1.06, "BEEF-vdW": 1.12, "r²SCAN+rVV10": 1.3, "range": "0.24 eV, 21% of their mean size", "signs": "agree"}, "in_rev-vdW-DF2": {"move_off_the_site_Å": 0.12, "height_over_the_clean_face's_outermost_atoms_Å": 0.12, "nearest_neighbours_Å": {"Ru": [2.49, 2.49, 2.5, 2.5], "Al": [2.95, 3.03, 3.03, 3.03, 3.04]}, "bader_charge_e": 0.88, "largest_move_of_a_film_atom_Å": 0.07, "it_and_its_neighbours_Å": "Nb 0.00 0.00 0.12; Ru 2.10 0.00 -1.23; Ru 0.00 2.10 -1.23; Ru 0.00 -2.10 -1.23; Ru -2.10 0.00 -1.23; Al 0.00 0.00 -2.84; Al 2.14 2.15 0.05; Al 2.14 -2.15 0.05; Al -2.15 2.14 0.05; Al -2.15 -2.15 0.05"}}, {"site_under_the_outermost_atoms_Å": 2.8, "the_guest_lies": "in the site", "formation_energy_eV": {"rev-vdW-DF2": 0.02, "RPBE": 0.0, "BEEF-vdW": 0.07, "r²SCAN+rVV10": -0.01, "range": "0.08 eV, of values near zero", "signs": "too near zero to tell"}, "energy_over_that_at_5.8_Å_eV": {"rev-vdW-DF2": 0.2, "RPBE": 0.2, "BEEF-vdW": 0.21, "r²SCAN+rVV10": 0.26, "range": "0.06 eV, 28% of their mean size", "signs": "agree"}, "in_rev-vdW-DF2": {"move_off_the_site_Å": 0.04, "height_over_the_clean_face's_outermost_atoms_Å": -2.85, "nearest_neighbours_Å": {"Ru": [2.59, 2.59, 2.59, 2.59, 2.69, 2.69, 2.69, 2.69], "Al": [2.93, 2.94, 3.01, 3.01, 3.01, 3.01]}, "bader_charge_e": 1.23, "largest_move_of_a_film_atom_Å": 0.08, "it_and_its_neighbours_Å": "Nb 0.00 0.00 -2.85; Ru 2.15 0.00 -4.30; Ru 0.00 -2.15 -4.30; Ru -2.15 0.00 -4.30; Ru 0.00 2.15 -4.30; Ru 0.00 -2.13 -1.20; Ru -2.13 0.00 -1.20; Ru 0.00 2.13 -1.20; Ru 2.13 0.00 -1.20; Al 0.00 0.00 0.08; Al 0.00 0.00 -5.80; Al -2.13 2.12 -2.78; Al 2.13 2.12 -2.79; Al -2.12 -2.13 -2.79; Al 2.13 -2.13 -2.79"}}, {"site_under_the_outermost_atoms_Å": 5.8, "the_guest_lies": "in the site", "formation_energy_eV": {"rev-vdW-DF2": -0.18, "RPBE": -0.2, "BEEF-vdW": -0.13, "r²SCAN+rVV10": -0.27, "range": "0.14 eV, 72% of their mean size", "signs": "agree"}, "in_rev-vdW-DF2": {"move_off_the_site_Å": 0.03, "height_over_the_clean_face's_outermost_atoms_Å": -5.77, "nearest_neighbours_Å": {"Ru": [2.62, 2.62, 2.62, 2.62, 2.63, 2.63, 2.63, 2.63], "Al": [3.0, 3.01, 3.01, 3.01, 3.01, 3.01]}, "bader_charge_e": 1.24, "largest_move_of_a_film_atom_Å": 0.07, "it_and_its_neighbours_Å": "Nb 0.00 0.00 -5.77; Ru 2.14 0.00 -7.29; Ru 0.00 2.14 -7.29; Ru -2.14 0.00 -7.29; Ru 0.00 -2.14 -7.29; Ru 0.00 2.14 -4.24; Ru -2.14 0.00 -4.24; Ru 2.14 0.00 -4.24; Ru 0.00 -2.14 -4.24; Al 0.00 0.00 -2.77; Al 2.13 2.13 -5.77; Al -2.13 2.13 -5.77; Al 0.00 0.00 -8.78; Al 2.13 -2.13 -5.77; Al -2.13 -2.13 -5.77"}}], "doubts": ["Some of these results are doubtful; see the notes after them."], "notes_on_the_results": {"doubts": ["The state at 0.0 Å may be a magnet, as its test with spin gave no usable energy."]}, "run_times": ["rev-vdW-DF2 single points on a crystal at several volumes in VASP, 3 runs (1 to 2 atoms): 364 to 382 s each on 16 vCPUs (AMD EPYC).", "RPBE single points on a crystal at several volumes in VASP, 3 runs (1 to 2 atoms): 19 to 29 s each on 16 vCPUs (AMD EPYC, Intel Xeon).", "BEEF-vdW single points on a crystal at several volumes in VASP, 3 runs (1 to 2 atoms): 347 to 380 s each on 16 vCPUs (AMD EPYC).", "r²SCAN+rVV10 single points on a crystal at several volumes in VASP, 3 runs (1 to 2 atoms): 96 to 100 s each on 16 vCPUs (AMD EPYC).", "a search with the learned potential PET-MAD, 4 runs (72 atoms): 42 to 62 s each on 16 vCPUs (AMD EPYC).", "rev-vdW-DF2 relaxation of a slab in VASP, with the learned potential PET-MAD choosing the steps, 5 runs (72 atoms): 880 to 1,344 s each on 16 vCPUs (AMD EPYC, Intel Xeon).", "rev-vdW-DF2 single point on a slab in VASP, with Bader's charges by critic2, 4 runs (72 atoms): 734 to 1,102 s each on 16 vCPUs (AMD EPYC).", "RPBE, BEEF-vdW and r²SCAN+rVV10 single points on a slab in VASP, 4 runs (72 atoms): 1,841 to 4,017 s each on 16 vCPUs (AMD EPYC, Intel Xeon).", "rev-vdW-DF2 test for spin in VASP, 4 runs (72 atoms): 2,073 to 3,787 s each on 16 vCPUs (AMD EPYC, Intel Xeon)."]}